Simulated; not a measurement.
{"formula": "K3AuS2", "space_group": "R-3c", "property": "Bader charges", "method": {"name": "r²SCAN+rVV10, with Bader's analysis of the density", "program": "our DFT code", "known_error": "In our tests on over 100 crystals, our DFT code's and VASP's mean charges of an element differed by 0.01 e in the median, and by about 0.3 e at most, in perchlorates, where our DFT code's match a calculation with all the electrons."}, "notes": ["A Bader charge is not an oxidation state: in a salt it's usually smaller, and in an alloy it also counts how the atoms share the space.", "Our own script averages the atoms' charges, and gives any maximum of the density on a bond between two like atoms of a non-metal or metalloid to those atoms.", "The values leave out spin–orbit coupling.", "The remaining notes are on the crystal's structure and ground state.", "The gap in r²SCAN+rVV10 is typically 20 to 30% too narrow, by our tests."], "structure": {"cell": {"a": 8.539, "c": 17.568}, "sites": [["K", "18e", 0.284, 0, 0.25], ["Au", "6b", 0, 0, 0], ["S", "12c", 0, 0, 0.1317]], "relaxed_in": "r²SCAN+rVV10", "starting_structure": "a calculated one, made by putting other elements into a structure from the Materials Project or the Crystallography Open Database and relaxing it with the learned potential PET-OMat"}, "values": {"mean_charges_e": {"K": 0.8, "Au": -0.19, "S": -1.11}, "mean_basin_volumes_Å3": {"K": 23.0, "Au": 36.0, "S": 39.1}}, "ground_state": {"method": "r²SCAN+rVV10", "program": "our DFT code", "energy_above_hull_meV_per_atom": 0, "magnetic_order": "none"}, "run_times": {"this_property": ["Our DFT code, r²SCAN+rVV10 single point with Bader charges (12 atoms, 5×5×5 k-mesh): 30 s on 4 vCPUs (Intel Xeon)."]}}